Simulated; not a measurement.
{"material": "amorphous Sm₀.₉Nb₀.₁O₁.₆ on GaN", "family": "amorphous insulators on GaN and silicon carbide", "design": {"channel": "GaN", "host": "Sm", "guest": "Nb", "share": 0.1, "nitrogen": 0}, "what": "one periodic stack of amorphous Sm₀.₉Nb₀.₁O₁.₆ and GaN(0001), with two interfaces", "formula": "Ga120Nb4Sm36H18N120O73", "method": "Quenched from the melt with the learned potential PET-MAD, and partly relaxed in r²SCAN (our DFT code) with the channel's inner planes held. The barriers use this stack's line-up, HSE06 edges for the channel, and dielectric-dependent PBE0 edges for the vibrating glass. The channel is two mirrored halves, whose backs are capped with hydrogen and face each other across a gap.", "check_against_measurements": {"summary": "Barriers for holes were compared with 18 photoemission values from three groups, mostly of simple oxides on GaN. A change of insulator within one group's values was 0.63 eV off, against 1.03 eV for predicting no change, but among the metal oxides alone it was hardly better than predicting no change. Barriers for electrons failed the same check (1.6 eV off, no better than no change), and oxynitrides, the interface's own dipole and the other properties are unchecked.", "properties": {"barrier for holes": {"bar": "missed, with an error in a change of 0.63 eV, where 0.5 was allowed and predicting no change gives 1.03", "least_change_taken_as_resolved": "0.65 eV"}}, "failed": {"barrier for electrons": "an error in a change of 1.63 eV, against a bar of 0.50 and 1.60 for predicting no change"}}, "known_limit": "Against 12 measured cases on GaN and SiC, ten of this method's conduction edges were within about 0.8 eV, as often high as low. MgO's was about 3 eV too low, and that of an oxide of Al and Ti 1.5 eV too high. So a change in the barrier for electrons between insulators was no better than predicting none. Where our DFT code holds a lanthanide's 4f shell in the core, it uses pslibrary's PAW files with an added f projector. That projector was set by agreement with VASP, so a repeat in VASP isn't wholly independent.", "caveats": ["The learned potential treated Sm as Y. DFT has Sm with its 4f shell in the core, so the edges leave out any 4f levels.", "By our own rule, a cell is partly crystallised if its cations' strongest Bragg peak is over half a perfect crystal's. Glassy ones have 0.15 to 0.4 of it, and some lie between.", "The hybrid's gaps of these glasses can miss those of real films by about 2 eV either way. Silica's is 9.9 eV against a measured 8.9 (Afanas'ev and Stesmans, 2000), and MgO's barriers on GaN are 2.3 eV for holes and 0.1 for electrons, against a measured 1.2 and 2.8 (Supardan and colleagues, 2019)."], "quench_ps": 13.8, "partly_crystallised": false, "strongest_bragg_peak_of_the_cations": 0.384, "barriers_ev": {"electrons": 1.192, "holes": 1.049}, "r2scan_gap_at_one_k_point_ev": 2.364, "largest_force_left_ev_angstrom": 0.293, "structure_from_learned_potential": {"lattice_angstrom": [[9.567, 5.524, 0.0], [-9.567, 5.524, 0.0], [0.0, 0.0, 45.668]], "sites_fractional": [["Ga", 0.0054, 0.5092, 0.6135], ["Ga", 0.1681, 0.8421, 0.6125], ["Ga", 0.0018, 0.0017, 0.6152], ["Ga", 0.1674, 0.3336, 0.6144], ["Ga", 0.3342, 0.6682, 0.614], ["Ga", 0.3386, 0.1699, 0.6149], ["Ga", 0.5011, 0.5023, 0.6139], ["Ga", 0.6674, 0.8351, 0.6152], ["Ga", 0.4974, 0.9989, 0.6153], ["Ga", 0.6731, 0.3342, 0.6135], ["Ga", 0.8349, 0.6705, 0.6137], ["Ga", 0.8358, 0.1703, 0.615], ["N", 0.1719, 0.675, 0.5996], ["N", 0.3368, 0.0053, 0.5995], ["N", 0.1685, 0.1668, 0.601], ["N", 0.3323, 0.4993, 0.6005], ["N", 0.5021, 0.8333, 0.6005], ["N", 0.5049, 0.3368, 0.6006], ["N", 0.6672, 0.6696, 0.6004], ["N", 0.835, 0.0021, 0.6015], ["N", 0.6681, 0.1648, 0.6005], ["N", 0.836, 0.5052, 0.5999], ["N", 0.9988, 0.8371, 0.5996], ["N", 0.0017, 0.3373, 0.6009], ["Ga", 0.1676, 0.6679, 0.5573], ["Ga", 0.3345, 0.0011, 0.5573], ["Ga", 0.167, 0.1663, 0.558], ["Ga", 0.333, 0.4998, 0.5576], ["Ga", 0.5005, 0.8335, 0.5579], ["Ga", 0.5005, 0.3335, 0.5578], ["Ga", 0.6667, 0.6673, 0.5576], ["Ga", 0.8335, 0.0001, 0.5581], ["Ga", 0.6666, 0.1658, 0.5578], ["Ga", 0.8335, 0.5008, 0.5573], ["Ga", 0.9998, 0.834, 0.5572], ["Ga", 1.0, 0.3336, 0.5578], ["N", 0.0, 0.5, 0.5435], ["N", 0.1667, 0.8333, 0.5435], ["N", 0.0, 0.0, 0.5435], ["N", 0.1667, 0.3333, 0.5435], ["N", 0.3333, 0.6667, 0.5435], ["N", 0.3333, 0.1667, 0.5435], ["N", 0.5, 0.5, 0.5435], ["N", 0.6667, 0.8333, 0.5435], ["N", 0.5, 0.0, 0.5435], ["N", 0.6667, 0.3333, 0.5435], ["N", 0.8333, 0.6667, 0.5435], ["N", 0.8333, 0.1667, 0.5435], ["Ga", 0.0, 0.5, 0.5006], ["Ga", 0.1667, 0.8333, 0.5006], ["Ga", 0.0, 0.0, 0.5006], ["Ga", 0.1667, 0.3333, 0.5006], ["Ga", 0.3333, 0.6667, 0.5006], ["Ga", 0.3333, 0.1667, 0.5006], ["Ga", 0.5, 0.5, 0.5006], ["Ga", 0.6667, 0.8333, 0.5006], ["Ga", 0.5, 0.0, 0.5006], ["Ga", 0.6667, 0.3333, 0.5006], ["Ga", 0.8333, 0.6667, 0.5006], ["Ga", 0.8333, 0.1667, 0.5006], ["N", 0.1667, 0.6667, 0.4866], ["N", 0.3333, 1.0, 0.4866], ["N", 0.1667, 0.1667, 0.4866], ["N", 0.3333, 0.5, 0.4866], ["N", 0.5, 0.8333, 0.4866], ["N", 0.5, 0.3333, 0.4866], ["N", 0.6667, 0.6667, 0.4866], ["N", 0.8333, 1.0, 0.4866], ["N", 0.6667, 0.1667, 0.4866], ["N", 0.8333, 0.5, 0.4866], ["N", 0.0, 0.8333, 0.4866], ["N", 1.0, 0.3333, 0.4866], ["Ga", 0.1667, 0.6667, 0.4438], ["Ga", 0.3333, 1.0, 0.4438], ["Ga", 0.1667, 0.1667, 0.4438], ["Ga", 0.3333, 0.5, 0.4438], ["Ga", 0.5, 0.8333, 0.4438], ["Ga", 0.5, 0.3333, 0.4438], ["Ga", 0.6667, 0.6667, 0.4438], ["Ga", 0.8333, 1.0, 0.4438], ["Ga", 0.6667, 0.1667, 0.4438], ["Ga", 0.8333, 0.5, 0.4438], ["Ga", 0.0, 0.8333, 0.4438], ["Ga", 1.0, 0.3333, 0.4438], ["N", 0.0, 0.5, 0.4298], ["N", 0.1667, 0.8333, 0.4298], ["N", 0.0, 0.0, 0.4298], ["N", 0.1667, 0.3333, 0.4298], ["N", 0.3333, 0.6667, 0.4298], ["N", 0.3333, 0.1667, 0.4298], ["N", 0.5, 0.5, 0.4298], ["N", 0.6667, 0.8333, 0.4298], ["N", 0.5, 0.0, 0.4298], ["N", 0.6667, 0.3333, 0.4298], ["N", 0.8333, 0.6667, 0.4298], ["N", 0.8333, 0.1667, 0.4298], ["Ga", 0.0, 0.5, 0.3869], ["Ga", 0.1667, 0.8333, 0.3869], ["Ga", 0.0, 0.0, 0.3869], ["Ga", 0.1667, 0.3333, 0.3869], ["Ga", 0.3333, 0.6667, 0.3869], ["Ga", 0.3333, 0.1667, 0.3869], ["Ga", 0.5, 0.5, 0.3869], ["Ga", 0.6667, 0.8333, 0.3869], ["Ga", 0.5, 0.0, 0.3869], ["Ga", 0.6667, 0.3333, 0.3869], ["Ga", 0.8333, 0.6667, 0.3869], ["Ga", 0.8333, 0.1667, 0.3869], ["N", 0.1667, 0.6667, 0.3729], ["N", 0.3333, 1.0, 0.3729], ["N", 0.1667, 0.1667, 0.3729], ["N", 0.3333, 0.5, 0.3729], ["N", 0.5, 0.8333, 0.3729], ["N", 0.5, 0.3333, 0.3729], ["N", 0.6667, 0.6667, 0.3729], ["N", 0.8333, 1.0, 0.3729], ["N", 0.6667, 0.1667, 0.3729], ["N", 0.8333, 0.5, 0.3729], ["N", 0.0, 0.8333, 0.3729], ["N", 1.0, 0.3333, 0.3729], ["H", 0.3333, 1.0, 0.3505], ["H", 0.1667, 0.1667, 0.3505], ["H", 0.3333, 0.5, 0.3505], ["H", 0.5, 0.8333, 0.3505], ["H", 0.6667, 0.6667, 0.3505], ["H", 0.6667, 0.1667, 0.3505], ["H", 0.8333, 0.5, 0.3505], ["H", 0.0, 0.8333, 0.3505], ["H", 1.0, 0.3333, 0.3505], ["Ga", 0.0006, 0.5032, 0.9993], ["Ga", 0.1703, 0.8351, 0.9994], ["Ga", 0.0059, 0.0001, 0.9983], ["Ga", 0.1652, 0.3328, 0.9998], ["Ga", 0.3304, 0.6581, 0.9973], ["Ga", 0.338, 0.1705, 0.0027], ["Ga", 0.5017, 0.4971, 0.9993], ["Ga", 0.6673, 0.8296, 0.9975], ["Ga", 0.5021, 1.0, 0.0087], ["Ga", 0.6733, 0.3363, 1.0], ["Ga", 0.8353, 0.668, 0.9996], ["Ga", 0.8341, 0.1629, 0.9993], ["N", 0.1707, 0.6684, 0.0132], ["N", 0.3348, 1.0, 0.0153], ["N", 0.1676, 0.1669, 0.0141], ["N", 0.3345, 0.4975, 0.0139], ["N", 0.4995, 0.8296, 0.0127], ["N", 0.5056, 0.3343, 0.0149], ["N", 0.6671, 0.6662, 0.0135], ["N", 0.8354, 0.9954, 0.0128], ["N", 0.6701, 0.1656, 0.0149], ["N", 0.8368, 0.5038, 0.0146], ["N", 0.0037, 0.8346, 0.0138], ["N", 0.9976, 0.3337, 0.0137], ["Ga", 0.1674, 0.6667, 0.0561], ["Ga", 0.3314, 0.9995, 0.0582], ["Ga", 0.1657, 0.1667, 0.0568], ["Ga", 0.3336, 0.4995, 0.0564], ["Ga", 0.4999, 0.8299, 0.057], ["Ga", 0.5014, 0.3345, 0.0571], ["Ga", 0.6669, 0.6665, 0.0562], ["Ga", 0.8337, 0.9989, 0.0559], ["Ga", 0.6695, 0.1689, 0.0579], ["Ga", 0.8345, 0.5012, 0.0568], ["Ga", 0.0001, 0.8336, 0.0564], ["Ga", 0.9998, 0.3338, 0.0564], ["N", 0.0, 0.5, 0.0709], ["N", 0.1667, 0.8333, 0.0709], ["N", 0.0, 0.0, 0.0709], ["N", 0.1667, 0.3333, 0.0709], ["N", 0.3333, 0.6667, 0.0709], ["N", 0.3333, 0.1667, 0.0709], ["N", 0.5, 0.5, 0.0709], ["N", 0.6667, 0.8333, 0.0709], ["N", 0.5, 0.0, 0.0709], ["N", 0.6667, 0.3333, 0.0709], ["N", 0.8333, 0.6667, 0.0709], ["N", 0.8333, 0.1667, 0.0709], ["Ga", 0.0, 0.5, 0.1137], ["Ga", 0.1667, 0.8333, 0.1137], ["Ga", 0.0, 0.0, 0.1137], ["Ga", 0.1667, 0.3333, 0.1137], ["Ga", 0.3333, 0.6667, 0.1137], ["Ga", 0.3333, 0.1667, 0.1137], ["Ga", 0.5, 0.5, 0.1137], ["Ga", 0.6667, 0.8333, 0.1137], ["Ga", 0.5, 0.0, 0.1137], ["Ga", 0.6667, 0.3333, 0.1137], ["Ga", 0.8333, 0.6667, 0.1137], ["Ga", 0.8333, 0.1667, 0.1137], ["N", 0.1667, 0.6667, 0.1278], ["N", 0.3333, 1.0, 0.1278], ["N", 0.1667, 0.1667, 0.1278], ["N", 0.3333, 0.5, 0.1278], ["N", 0.5, 0.8333, 0.1278], ["N", 0.5, 0.3333, 0.1278], ["N", 0.6667, 0.6667, 0.1278], ["N", 0.8333, 1.0, 0.1278], ["N", 0.6667, 0.1667, 0.1278], ["N", 0.8333, 0.5, 0.1278], ["N", 0.0, 0.8333, 0.1278], ["N", 1.0, 0.3333, 0.1278], ["Ga", 0.1667, 0.6667, 0.1706], ["Ga", 0.3333, 1.0, 0.1706], ["Ga", 0.1667, 0.1667, 0.1706], ["Ga", 0.3333, 0.5, 0.1706], ["Ga", 0.5, 0.8333, 0.1706], ["Ga", 0.5, 0.3333, 0.1706], ["Ga", 0.6667, 0.6667, 0.1706], ["Ga", 0.8333, 1.0, 0.1706], ["Ga", 0.6667, 0.1667, 0.1706], ["Ga", 0.8333, 0.5, 0.1706], ["Ga", 0.0, 0.8333, 0.1706], ["Ga", 1.0, 0.3333, 0.1706], ["N", 0.0, 0.5, 0.1846], ["N", 0.1667, 0.8333, 0.1846], ["N", 0.0, 0.0, 0.1846], ["N", 0.1667, 0.3333, 0.1846], ["N", 0.3333, 0.6667, 0.1846], ["N", 0.3333, 0.1667, 0.1846], ["N", 0.5, 0.5, 0.1846], ["N", 0.6667, 0.8333, 0.1846], ["N", 0.5, 0.0, 0.1846], ["N", 0.6667, 0.3333, 0.1846], ["N", 0.8333, 0.6667, 0.1846], ["N", 0.8333, 0.1667, 0.1846], ["Ga", 0.0, 0.5, 0.2275], ["Ga", 0.1667, 0.8333, 0.2275], ["Ga", 0.0, 0.0, 0.2275], ["Ga", 0.1667, 0.3333, 0.2275], ["Ga", 0.3333, 0.6667, 0.2275], ["Ga", 0.3333, 0.1667, 0.2275], ["Ga", 0.5, 0.5, 0.2275], ["Ga", 0.6667, 0.8333, 0.2275], ["Ga", 0.5, 0.0, 0.2275], ["Ga", 0.6667, 0.3333, 0.2275], ["Ga", 0.8333, 0.6667, 0.2275], ["Ga", 0.8333, 0.1667, 0.2275], ["N", 0.1667, 0.6667, 0.2415], ["N", 0.3333, 1.0, 0.2415], ["N", 0.1667, 0.1667, 0.2415], ["N", 0.3333, 0.5, 0.2415], ["N", 0.5, 0.8333, 0.2415], ["N", 0.5, 0.3333, 0.2415], ["N", 0.6667, 0.6667, 0.2415], ["N", 0.8333, 1.0, 0.2415], ["N", 0.6667, 0.1667, 0.2415], ["N", 0.8333, 0.5, 0.2415], ["N", 0.0, 0.8333, 0.2415], ["N", 1.0, 0.3333, 0.2415], ["H", 0.3333, 1.0, 0.2638], ["H", 0.1667, 0.1667, 0.2638], ["H", 0.3333, 0.5, 0.2638], ["H", 0.5, 0.8333, 0.2638], ["H", 0.6667, 0.6667, 0.2638], ["H", 0.6667, 0.1667, 0.2638], ["H", 0.8333, 0.5, 0.2638], ["H", 0.0, 0.8333, 0.2638], ["H", 1.0, 0.3333, 0.2638], ["O", 0.1591, 0.8677, 0.6521], ["Sm", 0.2127, 0.5837, 0.8634], ["O", 0.327, 0.6582, 0.6545], ["Sm", 0.6463, 0.0151, 0.6827], ["O", 0.6496, 0.1451, 0.7219], ["Sm", 0.5375, 0.3593, 0.6769], ["O", 0.9368, 0.1677, 0.9017], ["O", 0.1274, 0.1526, 0.7123], ["O", 0.8387, 0.1476, 0.9596], ["O", 0.2277, 0.196, 0.9133], ["O", 0.5154, 0.8377, 0.7133], ["O", 0.9919, 0.0046, 0.6578], ["Sm", 0.4445, 0.9581, 0.7433], ["O", 0.8529, 0.3997, 0.7491], ["O", 0.3548, 0.1834, 0.6551], ["O", 0.6904, 0.2642, 0.8978], ["Sm", 0.4579, 0.8124, 0.8097], ["Sm", 0.8743, 0.4093, 0.684], ["O", 0.6306, 0.9859, 0.838], ["O", 0.9685, 0.1114, 0.7742], ["O", 0.1003, 0.5201, 0.8144], ["Sm", 0.6175, 0.3135, 0.7453], ["O", 0.4816, 0.1375, 0.7747], ["O", 0.4999, 0.6573, 0.9074], ["O", 0.9456, 0.1661, 0.8397], ["Sm", 0.4336, 0.4582, 0.8254], ["O", 0.4223, 0.6556, 0.8417], ["O", 0.7951, 0.8363, 0.8297], ["Sm", 0.2901, 0.9334, 0.8732], ["O", 0.0232, 0.6466, 0.7694], ["O", 0.1458, 0.9528, 0.7794], ["O", 0.2851, 0.9126, 0.7106], ["O", 0.6933, 0.3334, 0.6534], ["Sm", 0.2134, 0.0291, 0.6851], ["Sm", 0.2813, 0.341, 0.741], ["Sm", 0.1991, 0.7302, 0.6764], ["O", 0.0084, 0.5221, 0.9588], ["O", 0.6496, 0.5745, 0.8407], ["O", 0.0324, 0.0067, 0.9569], ["Sm", 0.4649, 0.818, 0.9284], ["O", 0.7947, 0.2149, 0.7916], ["Nb", 0.0074, 0.1789, 0.6813], ["Sm", 0.158, 0.5832, 0.7475], ["O", 0.6962, 0.3282, 0.9616], ["O", 0.7134, 0.5063, 0.7785], ["O", 0.0204, 0.5426, 0.6526], ["O", 0.3144, 0.7682, 0.7731], ["Sm", 0.1411, 0.7759, 0.8053], ["O", 0.3642, 0.9535, 0.824], ["Sm", 0.3304, 0.4555, 0.9303], ["Sm", 0.4767, 0.6521, 0.6826], ["Sm", 0.8824, 0.454, 0.7988], ["O", 0.844, 0.6824, 0.9593], ["O", 0.4331, 0.2894, 0.7203], ["Sm", 0.6723, 0.6277, 0.9278], ["O", 0.7686, 0.3296, 0.8395], ["O", 0.2294, 0.3724, 0.8452], ["O", 0.1011, 0.89, 0.9044], ["Nb", 0.7449, 0.6702, 0.8041], ["O", 0.1074, 0.3775, 0.7586], ["O", 0.4794, 0.272, 0.8335], ["O", 0.0452, 0.6024, 0.71], ["O", 0.1799, 0.8608, 0.9592], ["Sm", 0.689, 0.4268, 0.8699], ["O", 0.614, 0.9199, 0.7746], ["O", 0.3732, 0.044, 0.9156], ["O", 0.3433, 0.7808, 0.8886], ["O", 0.8343, 0.7069, 0.654], ["O", 0.8024, 0.8203, 0.8957], ["Sm", 0.9478, 0.7929, 0.8654], ["O", 0.5022, 0.5084, 0.6544], ["Sm", 0.8797, 0.6269, 0.7353], ["O", 0.6728, 0.8376, 0.6575], ["O", 0.8449, 0.0077, 0.704], ["Sm", 0.6187, 0.7912, 0.87], ["Sm", 0.5388, 0.2595, 0.9308], ["O", 0.9838, 0.3047, 0.7045], ["Sm", 0.0933, 0.3172, 0.8057], ["O", 0.3389, 0.6467, 0.9575], ["Nb", 0.2057, 0.0377, 0.9348], ["Sm", 0.1106, 0.1937, 0.8731], ["Sm", 0.0071, 0.6865, 0.9337], ["Sm", 0.0104, 0.9739, 0.7494], ["O", 0.7258, 0.4612, 0.7069], ["O", 0.5478, 0.4269, 0.9037], ["O", 0.8596, 0.6056, 0.895], ["Sm", 0.5912, 0.7415, 0.7478], ["O", 0.8467, 0.1706, 0.6566], ["O", 0.6869, 0.7036, 0.7073], ["O", 0.1411, 0.2976, 0.6549], ["O", 0.4835, 0.977, 0.6545], ["O", 0.1481, 0.0271, 0.8488], ["Sm", 0.7708, 0.1545, 0.8736], ["Nb", 0.8318, 0.8274, 0.6815], ["Sm", 0.9844, 0.3384, 0.936], ["O", 0.3458, 0.1601, 0.9627], ["O", 0.2907, 0.3064, 0.7891], ["Sm", 0.8051, 0.0166, 0.8071], ["O", 0.975, 0.8409, 0.7088], ["O", 0.5508, 0.6331, 0.7912], ["Sm", 0.8374, 0.9846, 0.9315], ["O", 0.8126, 0.7889, 0.767], ["O", 0.5047, 0.4832, 0.9594], ["O", 0.3787, 0.5571, 0.7273], ["O", 0.1556, 0.4452, 0.9011], ["O", 0.654, 0.9602, 0.9007], ["Sm", 0.5899, 0.1567, 0.8164], ["O", 0.1245, 0.7377, 0.8543], ["Sm", 0.2877, 0.117, 0.8089], ["O", 0.9066, 0.6684, 0.8194], ["O", 0.1538, 0.3403, 0.96], ["O", 0.6581, 0.8245, 0.9568], ["Sm", 0.8641, 0.2105, 0.7464]]}, "structure_after_r2scan": {"lattice_angstrom": [[9.567, 5.524, 0.0], [-9.567, 5.524, 0.0], [0.0, 0.0, 45.668]], "sites_fractional": [["Ga", 0.0029, 0.5079, 0.6124], ["Ga", 0.1635, 0.8413, 0.611], ["Ga", 0.9987, 0.9998, 0.6145], ["Ga", 0.1651, 0.3318, 0.6141], ["Ga", 0.3308, 0.6646, 0.6122], ["Ga", 0.3352, 0.1685, 0.6122], ["Ga", 0.4991, 0.5019, 0.6118], ["Ga", 0.6644, 0.8337, 0.6144], ["Ga", 0.4889, 0.993, 0.6144], ["Ga", 0.6685, 0.3291, 0.6129], ["Ga", 0.8312, 0.6688, 0.6132], ["Ga", 0.8336, 0.1695, 0.6144], ["N", 0.1692, 0.6746, 0.5988], ["N", 0.3329, 0.0034, 0.5981], ["N", 0.1643, 0.1651, 0.6001], ["N", 0.3289, 0.4959, 0.5993], ["N", 0.4992, 0.8312, 0.5997], ["N", 0.5039, 0.3361, 0.5995], ["N", 0.6656, 0.6699, 0.5995], ["N", 0.8325, 0.0017, 0.6011], ["N", 0.6633, 0.1593, 0.6002], ["N", 0.8313, 0.5021, 0.5998], ["N", 0.9935, 0.8348, 0.5987], ["N", 0.9997, 0.336, 0.6005], ["Ga", 0.1673, 0.6679, 0.5568], ["Ga", 0.3341, 0.0006, 0.5565], ["Ga", 0.1661, 0.1661, 0.5575], ["Ga", 0.3323, 0.4991, 0.557], ["Ga", 0.5004, 0.8335, 0.5575], ["Ga", 0.5009, 0.3337, 0.5571], ["Ga", 0.6669, 0.6677, 0.5572], ["Ga", 0.8332, 0.0001, 0.558], ["Ga", 0.666, 0.165, 0.5576], ["Ga", 0.8328, 0.5006, 0.5573], ["Ga", 0.9988, 0.8337, 0.5567], ["Ga", 1.0, 0.3334, 0.5576], ["N", 0.0, 0.5, 0.5435], ["N", 0.1667, 0.8333, 0.5435], ["N", 0.0, 0.0, 0.5435], ["N", 0.1667, 0.3333, 0.5435], ["N", 0.3333, 0.6667, 0.5435], ["N", 0.3333, 0.1667, 0.5435], ["N", 0.5, 0.5, 0.5435], ["N", 0.6667, 0.8333, 0.5435], ["N", 0.5, 0.0, 0.5435], ["N", 0.6667, 0.3333, 0.5435], ["N", 0.8333, 0.6667, 0.5435], ["N", 0.8333, 0.1667, 0.5435], ["Ga", 0.0, 0.5, 0.5006], ["Ga", 0.1667, 0.8333, 0.5006], ["Ga", 0.0, 0.0, 0.5006], ["Ga", 0.1667, 0.3333, 0.5006], ["Ga", 0.3333, 0.6667, 0.5006], ["Ga", 0.3333, 0.1667, 0.5006], ["Ga", 0.5, 0.5, 0.5006], ["Ga", 0.6667, 0.8333, 0.5006], ["Ga", 0.5, 0.0, 0.5006], ["Ga", 0.6667, 0.3333, 0.5006], ["Ga", 0.8333, 0.6667, 0.5006], ["Ga", 0.8333, 0.1667, 0.5006], ["N", 0.1667, 0.6667, 0.4866], ["N", 0.3333, 1.0, 0.4866], ["N", 0.1667, 0.1667, 0.4866], ["N", 0.3333, 0.5, 0.4866], ["N", 0.5, 0.8333, 0.4866], ["N", 0.5, 0.3333, 0.4866], ["N", 0.6667, 0.6667, 0.4866], ["N", 0.8333, 1.0, 0.4866], ["N", 0.6667, 0.1667, 0.4866], ["N", 0.8333, 0.5, 0.4866], ["N", 0.0, 0.8333, 0.4866], ["N", 1.0, 0.3333, 0.4866], ["Ga", 0.1667, 0.6667, 0.4438], ["Ga", 0.3333, 1.0, 0.4438], ["Ga", 0.1667, 0.1667, 0.4438], ["Ga", 0.3333, 0.5, 0.4438], ["Ga", 0.5, 0.8333, 0.4438], ["Ga", 0.5, 0.3333, 0.4438], ["Ga", 0.6667, 0.6667, 0.4438], ["Ga", 0.8333, 1.0, 0.4438], ["Ga", 0.6667, 0.1667, 0.4438], ["Ga", 0.8333, 0.5, 0.4438], ["Ga", 0.0, 0.8333, 0.4438], ["Ga", 1.0, 0.3333, 0.4438], ["N", 0.0, 0.5, 0.4298], ["N", 0.1667, 0.8333, 0.4298], ["N", 0.0, 0.0, 0.4298], ["N", 0.1667, 0.3333, 0.4298], ["N", 0.3333, 0.6667, 0.4298], ["N", 0.3333, 0.1667, 0.4298], ["N", 0.5, 0.5, 0.4298], ["N", 0.6667, 0.8333, 0.4298], ["N", 0.5, 0.0, 0.4298], ["N", 0.6667, 0.3333, 0.4298], ["N", 0.8333, 0.6667, 0.4298], ["N", 0.8333, 0.1667, 0.4298], ["Ga", 0.0, 0.5, 0.3869], ["Ga", 0.1667, 0.8333, 0.3869], ["Ga", 0.0, 0.0, 0.3869], ["Ga", 0.1667, 0.3333, 0.3869], ["Ga", 0.3333, 0.6667, 0.3869], ["Ga", 0.3333, 0.1667, 0.3869], ["Ga", 0.5, 0.5, 0.3869], ["Ga", 0.6667, 0.8333, 0.3869], ["Ga", 0.5, 0.0, 0.3869], ["Ga", 0.6667, 0.3333, 0.3869], ["Ga", 0.8333, 0.6667, 0.3869], ["Ga", 0.8333, 0.1667, 0.3869], ["N", 0.1667, 0.6667, 0.3729], ["N", 0.3333, 1.0, 0.3729], ["N", 0.1667, 0.1667, 0.3729], ["N", 0.3333, 0.5, 0.3729], ["N", 0.5, 0.8333, 0.3729], ["N", 0.5, 0.3333, 0.3729], ["N", 0.6667, 0.6667, 0.3729], ["N", 0.8333, 1.0, 0.3729], ["N", 0.6667, 0.1667, 0.3729], ["N", 0.8333, 0.5, 0.3729], ["N", 0.0, 0.8333, 0.3729], ["N", 1.0, 0.3333, 0.3729], ["H", 0.3333, 1.0, 0.3505], ["H", 0.1667, 0.1667, 0.3505], ["H", 0.3333, 0.5, 0.3505], ["H", 0.5, 0.8333, 0.3505], ["H", 0.6667, 0.6667, 0.3505], ["H", 0.6667, 0.1667, 0.3505], ["H", 0.8333, 0.5, 0.3505], ["H", 0.0, 0.8333, 0.3505], ["H", 1.0, 0.3333, 0.3505], ["Ga", 0.001, 0.5022, 0.0025], ["Ga", 0.1705, 0.8327, 0.0004], ["Ga", 0.0102, 0.0005, 0.0008], ["Ga", 0.1595, 0.3306, 0.9998], ["Ga", 0.3301, 0.6597, 0.999], ["Ga", 0.3388, 0.1703, 0.0046], ["Ga", 0.4997, 0.4942, 0.9991], ["Ga", 0.6679, 0.8283, 0.9984], ["Ga", 0.5015, 0.0007, 0.0093], ["Ga", 0.6756, 0.3368, 0.0008], ["Ga", 0.8388, 0.6678, 0.9988], ["Ga", 0.832, 0.1594, 0.0013], ["N", 0.1715, 0.6687, 0.0149], ["N", 0.3334, 0.9979, 0.0163], ["N", 0.1697, 0.1693, 0.015], ["N", 0.3329, 0.4958, 0.0138], ["N", 0.5012, 0.831, 0.0133], ["N", 0.5076, 0.3347, 0.0154], ["N", 0.6676, 0.6633, 0.0131], ["N", 0.8374, 0.9934, 0.0138], ["N", 0.6691, 0.1658, 0.0158], ["N", 0.8359, 0.5043, 0.0155], ["N", 0.005, 0.8331, 0.0144], ["N", 0.9944, 0.3306, 0.0152], ["Ga", 0.1676, 0.6672, 0.057], ["Ga", 0.3312, 0.999, 0.0586], ["Ga", 0.166, 0.1675, 0.0573], ["Ga", 0.3333, 0.4988, 0.0562], ["Ga", 0.5001, 0.8302, 0.0572], ["Ga", 0.5022, 0.3352, 0.0573], ["Ga", 0.6671, 0.6656, 0.0558], ["Ga", 0.8339, 0.9985, 0.0564], ["Ga", 0.6692, 0.1691, 0.0582], ["Ga", 0.8337, 0.5015, 0.0572], ["Ga", 0.9999, 0.8327, 0.0567], ["Ga", 0.9997, 0.3333, 0.0571], ["N", 0.0, 0.5, 0.0709], ["N", 0.1667, 0.8333, 0.0709], ["N", 0.0, 0.0, 0.0709], ["N", 0.1667, 0.3333, 0.0709], ["N", 0.3333, 0.6667, 0.0709], ["N", 0.3333, 0.1667, 0.0709], ["N", 0.5, 0.5, 0.0709], ["N", 0.6667, 0.8333, 0.0709], ["N", 0.5, 0.0, 0.0709], ["N", 0.6667, 0.3333, 0.0709], ["N", 0.8333, 0.6667, 0.0709], ["N", 0.8333, 0.1667, 0.0709], ["Ga", 0.0, 0.5, 0.1137], ["Ga", 0.1667, 0.8333, 0.1137], ["Ga", 0.0, 0.0, 0.1137], ["Ga", 0.1667, 0.3333, 0.1137], ["Ga", 0.3333, 0.6667, 0.1137], ["Ga", 0.3333, 0.1667, 0.1137], ["Ga", 0.5, 0.5, 0.1137], ["Ga", 0.6667, 0.8333, 0.1137], ["Ga", 0.5, 0.0, 0.1137], ["Ga", 0.6667, 0.3333, 0.1137], ["Ga", 0.8333, 0.6667, 0.1137], ["Ga", 0.8333, 0.1667, 0.1137], ["N", 0.1667, 0.6667, 0.1278], ["N", 0.3333, 1.0, 0.1278], ["N", 0.1667, 0.1667, 0.1278], ["N", 0.3333, 0.5, 0.1278], ["N", 0.5, 0.8333, 0.1278], ["N", 0.5, 0.3333, 0.1278], ["N", 0.6667, 0.6667, 0.1278], ["N", 0.8333, 1.0, 0.1278], ["N", 0.6667, 0.1667, 0.1278], ["N", 0.8333, 0.5, 0.1278], ["N", 0.0, 0.8333, 0.1278], ["N", 1.0, 0.3333, 0.1278], ["Ga", 0.1667, 0.6667, 0.1706], ["Ga", 0.3333, 1.0, 0.1706], ["Ga", 0.1667, 0.1667, 0.1706], ["Ga", 0.3333, 0.5, 0.1706], ["Ga", 0.5, 0.8333, 0.1706], ["Ga", 0.5, 0.3333, 0.1706], ["Ga", 0.6667, 0.6667, 0.1706], ["Ga", 0.8333, 1.0, 0.1706], ["Ga", 0.6667, 0.1667, 0.1706], ["Ga", 0.8333, 0.5, 0.1706], ["Ga", 0.0, 0.8333, 0.1706], ["Ga", 1.0, 0.3333, 0.1706], ["N", 0.0, 0.5, 0.1846], ["N", 0.1667, 0.8333, 0.1846], ["N", 0.0, 0.0, 0.1846], ["N", 0.1667, 0.3333, 0.1846], ["N", 0.3333, 0.6667, 0.1846], ["N", 0.3333, 0.1667, 0.1846], ["N", 0.5, 0.5, 0.1846], ["N", 0.6667, 0.8333, 0.1846], ["N", 0.5, 0.0, 0.1846], ["N", 0.6667, 0.3333, 0.1846], ["N", 0.8333, 0.6667, 0.1846], ["N", 0.8333, 0.1667, 0.1846], ["Ga", 0.0, 0.5, 0.2275], ["Ga", 0.1667, 0.8333, 0.2275], ["Ga", 0.0, 0.0, 0.2275], ["Ga", 0.1667, 0.3333, 0.2275], ["Ga", 0.3333, 0.6667, 0.2275], ["Ga", 0.3333, 0.1667, 0.2275], ["Ga", 0.5, 0.5, 0.2275], ["Ga", 0.6667, 0.8333, 0.2275], ["Ga", 0.5, 0.0, 0.2275], ["Ga", 0.6667, 0.3333, 0.2275], ["Ga", 0.8333, 0.6667, 0.2275], ["Ga", 0.8333, 0.1667, 0.2275], ["N", 0.1667, 0.6667, 0.2415], ["N", 0.3333, 1.0, 0.2415], ["N", 0.1667, 0.1667, 0.2415], ["N", 0.3333, 0.5, 0.2415], ["N", 0.5, 0.8333, 0.2415], ["N", 0.5, 0.3333, 0.2415], ["N", 0.6667, 0.6667, 0.2415], ["N", 0.8333, 1.0, 0.2415], ["N", 0.6667, 0.1667, 0.2415], ["N", 0.8333, 0.5, 0.2415], ["N", 0.0, 0.8333, 0.2415], ["N", 1.0, 0.3333, 0.2415], ["H", 0.3333, 1.0, 0.2638], ["H", 0.1667, 0.1667, 0.2638], ["H", 0.3333, 0.5, 0.2638], ["H", 0.5, 0.8333, 0.2638], ["H", 0.6667, 0.6667, 0.2638], ["H", 0.6667, 0.1667, 0.2638], ["H", 0.8333, 0.5, 0.2638], ["H", 0.0, 0.8333, 0.2638], ["H", 1.0, 0.3333, 0.2638], ["O", 0.1465, 0.8688, 0.6497], ["Sm", 0.2116, 0.5903, 0.8668], ["O", 0.3159, 0.6434, 0.6519], ["Sm", 0.6278, 0.0161, 0.6814], ["O", 0.6355, 0.1381, 0.7221], ["Sm", 0.5297, 0.3567, 0.6751], ["O", 0.9598, 0.1741, 0.9044], ["O", 0.1118, 0.1452, 0.7116], ["O", 0.8099, 0.1277, 0.9622], ["O", 0.2569, 0.2023, 0.9168], ["O", 0.4918, 0.8309, 0.7122], ["O", 0.984, 0.0046, 0.6565], ["Sm", 0.4173, 0.9565, 0.7454], ["O", 0.8451, 0.386, 0.7471], ["O", 0.351, 0.183, 0.6516], ["O", 0.7306, 0.2781, 0.9034], ["Sm", 0.4663, 0.795, 0.8098], ["Sm", 0.8708, 0.4016, 0.6828], ["O", 0.6438, 0.9774, 0.8386], ["O", 0.0085, 0.1125, 0.775], ["O", 0.1076, 0.5304, 0.8173], ["Sm", 0.6091, 0.3126, 0.7437], ["O", 0.4894, 0.15, 0.7773], ["O", 0.4892, 0.6581, 0.9106], ["O", 0.9541, 0.1384, 0.8417], ["Sm", 0.4307, 0.4495, 0.8317], ["O", 0.423, 0.6394, 0.844], ["O", 0.7766, 0.8073, 0.8324], ["Sm", 0.3133, 0.9561, 0.872], ["O", 0.0302, 0.643, 0.7671], ["O", 0.1942, 0.9499, 0.7735], ["O", 0.2666, 0.9092, 0.7103], ["O", 0.6785, 0.3099, 0.6526], ["Sm", 0.2081, 0.037, 0.6834], ["Sm", 0.2643, 0.3253, 0.7431], ["Sm", 0.2025, 0.7382, 0.6739], ["O", 0.0052, 0.5236, 0.9634], ["O", 0.6566, 0.5365, 0.8359], ["O", 0.0509, 0.0112, 0.9602], ["Sm", 0.4685, 0.8427, 0.9315], ["O", 0.8337, 0.2157, 0.7939], ["Nb", 0.001, 0.1787, 0.6804], ["Sm", 0.1639, 0.5767, 0.7425], ["O", 0.706, 0.3323, 0.9622], ["O", 0.7178, 0.51, 0.7753], ["O", 0.0149, 0.5428, 0.6509], ["O", 0.3279, 0.7507, 0.771], ["Sm", 0.1498, 0.7656, 0.8064], ["O", 0.3737, 0.9367, 0.8222], ["Sm", 0.3016, 0.4599, 0.9326], ["Sm", 0.4656, 0.6443, 0.6818], ["Sm", 0.8877, 0.4504, 0.7964], ["O", 0.8602, 0.6872, 0.9589], ["O", 0.4093, 0.2623, 0.7179], ["Sm", 0.672, 0.6266, 0.9289], ["O", 0.7841, 0.3195, 0.8401], ["O", 0.2218, 0.3648, 0.8538], ["O", 0.1098, 0.9158, 0.9041], ["Nb", 0.7411, 0.658, 0.8033], ["O", 0.0982, 0.3748, 0.7613], ["O", 0.4697, 0.2211, 0.8422], ["O", 0.0373, 0.6017, 0.7073], ["O", 0.1915, 0.8588, 0.9601], ["Sm", 0.7093, 0.4229, 0.8714], ["O", 0.63, 0.9377, 0.7741], ["O", 0.3869, 0.0314, 0.9195], ["O", 0.379, 0.8042, 0.8857], ["O", 0.8244, 0.7059, 0.6531], ["O", 0.8019, 0.8204, 0.8969], ["Sm", 0.9477, 0.7917, 0.8645], ["O", 0.5027, 0.5117, 0.6517], ["Sm", 0.8779, 0.6286, 0.7329], ["O", 0.6651, 0.8391, 0.6563], ["O", 0.8332, 0.0098, 0.7023], ["Sm", 0.61, 0.7956, 0.8732], ["Sm", 0.5328, 0.2661, 0.932], ["O", 0.9976, 0.312, 0.7051], ["Sm", 0.0901, 0.3146, 0.8096], ["O", 0.3333, 0.6542, 0.9595], ["Nb", 0.213, 0.0337, 0.9377], ["Sm", 0.1187, 0.161, 0.8759], ["Sm", 0.0312, 0.6781, 0.9316], ["Sm", 0.0306, 0.9616, 0.749], ["O", 0.7199, 0.4608, 0.7049], ["O", 0.5529, 0.4301, 0.9006], ["O", 0.8662, 0.6088, 0.8962], ["Sm", 0.583, 0.7441, 0.7473], ["O", 0.8457, 0.1769, 0.6562], ["O", 0.6853, 0.7069, 0.7071], ["O", 0.14, 0.2952, 0.6544], ["O", 0.4492, 0.9541, 0.653], ["O", 0.1435, 0.0041, 0.8444], ["Sm", 0.7932, 0.1545, 0.8738], ["Nb", 0.824, 0.83, 0.6799], ["Sm", 0.9187, 0.3286, 0.9375], ["O", 0.3555, 0.153, 0.9656], ["O", 0.3, 0.3163, 0.7928], ["Sm", 0.8227, 0.9955, 0.8057], ["O", 0.9685, 0.8415, 0.7055], ["O", 0.5514, 0.6329, 0.7924], ["Sm", 0.8514, 0.9834, 0.9343], ["O", 0.819, 0.8009, 0.7693], ["O", 0.4921, 0.4677, 0.9593], ["O", 0.3696, 0.5438, 0.7271], ["O", 0.1195, 0.49, 0.9085], ["O", 0.6678, 0.9734, 0.9045], ["Sm", 0.6032, 0.1412, 0.8167], ["O", 0.1322, 0.7445, 0.8583], ["Sm", 0.2983, 0.1165, 0.8074], ["O", 0.915, 0.6729, 0.8174], ["O", 0.1232, 0.3262, 0.9612], ["O", 0.6573, 0.8168, 0.9583], ["Sm", 0.8568, 0.1908, 0.746]]}, "definitions": "The barrier for holes is the channel's valence edge less the insulator's, and that for electrons is the insulator's conduction edge less the channel's. By our own rule, the glass's valence edge passes over one filled level for every 20 anions, which in oxides usually puts it 0.2 to 0.7 eV under the highest, and with nitrogen can put it further. Its conduction edge passes over up to as many empty levels that are spread over fewer than ten atoms.", "run_times": ["r²SCAN and HSE06 on the channel's crystal in our DFT code (4 atoms): 11 s on 16 vCPUs (Intel Xeon).", "melt, quench and vibrations of the glass with PET-MAD, 6 runs (99 atoms): 1,096 to 3,102 s each on 4 vCPUs (AMD EPYC, Intel Xeon).", "r²SCAN relaxation of the glass in our DFT code, 6 runs (99 atoms): 190 to 900 s each on 16 vCPUs (AMD EPYC, Intel Xeon).", "levels of the glass in our DFT code, once with HSE06 and twice with dielectric-dependent PBE0, 6 runs (99 atoms): 248 to 520 s each on 16 vCPUs (AMD EPYC, Intel Xeon).", "melt and quench of the insulator on the channel with PET-MAD, 10 runs (281 atoms): 1,235 to 3,147 s each on 16 vCPUs (AMD EPYC).", "r²SCAN relaxation of the stack in our DFT code, 10 runs (371 atoms): 451 to 1,126 s each on 16 vCPUs (AMD EPYC, Intel Xeon)."]}